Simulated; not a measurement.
{"formula": "Al2SnO(BO3)2", "space_group": "R32", "property": "band gap", "method": {"name": "HSE06, without phonons or spin–orbit coupling, but for the values that name the coupling", "program": "dft"}, "notes": ["HSE06's band edges were sought on its k-mesh, at points where the ground state's bands lie at or near their edges, and where its own levels pointed to a narrower gap. So a place that symmetry doesn't fix is usually taken from those bands, and is only rough.", "The change that spin–orbit coupling makes to the gap is from HSE06 made self-consistent with it.", "Coordinates of k are in the reciprocal axes of the conventional cell."], "structure": {"cell": {"a": 4.888, "c": 24.153}, "sites": [["Al", "6c", 0, 0, 0.4305], ["Sn", "3a", 0, 0, 0], ["B", "6c", 0, 0, 0.2648], ["O", "3b", 0, 0, 0.5], ["O", "18f", 0.0306, 0.6147, 0.9335]], "relaxed_in": "r²SCAN", "starting_structure": "a calculated one from the Open Quantum Materials Database"}, "values": {"band_gap_eV": 5.06, "gap_type": "indirect", "valence_top_at": "near k = (0.25, 0.25, 1.5)", "conduction_bottom_at": "zone-boundary point k = (0.5, 0, 0.5)", "least_direct_gap_eV": 5.18, "least_direct_gap_at": "zone-boundary point k = (0.5, 0, 0.5)", "band_gap_with_spin_orbit_eV": 5.0, "least_direct_gap_with_spin_orbit_eV": 5.13}, "ground_state": {"method": "r²SCAN", "program": "dft", "energy_above_hull_meV_per_atom": 118, "band_gap_eV": 4.26, "band_gap_with_spin_orbit_eV": 4.2, "magnetic_order": "none"}, "notes_on_the_results": {"on_the_method": {"known_error": "In our tests on crystals other than halides to which it gave 4 to 6 eV, HSE06 missed 14 measured band gaps by 0.4 eV on average, nearly always too narrow, and 28 edges of absorption by as much, either way."}}, "run_times": {"this_property": ["HSE06 single point with band energies, 2 runs (12 atoms): 12 s (25 k-points, bands at 3 k-points) and 14 s (32 k-points, bands at 1 k-point) on 16 vCPUs (AMD EPYC).", "HSE06+SOC single point with band energies (12 atoms, 25 k-points, bands at 3 k-points): 83 s on 16 vCPUs (AMD EPYC).", "Together these used 29 vCPU-minutes."]}}